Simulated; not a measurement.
{"formula": "Y5Ni2Te", "space_group": "I4/mcm", "property": "optical response and colour of a metal", "method": {"name": "r²SCAN", "program": "dft", "known_error": "In our tests on 21 metals, its reflectance near 633 nm missed the measured one by 4 percentage points in the median, but by 19 to 28 in copper, TiN and AuAl₂, and in an earlier test by 38 in VN."}, "notes": ["The spectrum is that of independent particles, without local fields or spin–orbit coupling. The free electrons' damping isn't calculated, but taken as 0.1 eV. The transitions between bands are smeared by 0.1 eV, and their lifetimes, which would smooth peaks and dips, are left out.", "A reflectance is a flat surface's at normal incidence, and the colour is that of its mirror reflection in daylight. They and ε are means over polarisations. The film is free-standing and has that mean ε, and the sunlight is AM1.5G. The sphere is far smaller than the wavelength, and a value for a range is a mean over photon energy.", "The lowest plasmon is taken as the first energy at which ε₁ rises through zero with an ε₂ under 2, or under 5 if that zero is sharp. The strongest peak of energy loss can lie far higher. Over 8 eV ε₁ often grazes zero, so the plasmon can be many eV wide, and another zero could have counted. Its energy hasn't been tested against measurement."], "values": {"unscreened_plasma_energy_of_free_electrons_eV": 2.08, "polarisation_of_plasmon_and_onset": "none, as they are those of the mean ε", "lowest_plasmon_eV": 13.67, "interband_onset_eV": null, "reflectance_percent": {"450 nm": 49, "550 nm": 50, "633 nm": 48, "650 nm": 50}, "permittivity_at_633_nm": {"ε1": -0.25, "ε2": 14}, "interband_ε2": {"0.5 eV": 70, "0.75 eV": 42, "1 eV": 32, "1.25 eV": 27, "1.5 eV": 21, "2 eV": 14, "3 eV": 9.3, "5 eV": 8.0}, "plasmonic_quality_−ε1/ε2_at_633_nm": 0.02, "colour_CIELAB": {"L*": 75, "a*": -1, "b*": 0, "C*": 1}, "sunlight_absorbed_by_an_opaque_piece_percent": 45, "daylight_through_a_10_nm_film_percent": 30, "width_of_hyperbolic_range_eV": 0.0, "absorption_of_a_small_sphere_in_water_um2_per_um3": {"400 to 700 nm": 21, "700 to 1350 nm": 6.3}, "mean_interband_ε2_from_800_to_2500_nm": 36}, "structure": {"cell": {"a": 7.712, "c": 13.194}, "sites": [["Y", "4c", 0, 0, 0], ["Y", "16l", 0.1544, 0.6544, 0.1352], ["Ni", "8h", 0.3656, 0.8656, 0], ["Te", "4a", 0, 0, 0.25]], "relaxed_in": "r²SCAN", "starting_structure": "a calculated one from the Alexandria database"}, "ground_state": {"method": "r²SCAN", "program": "dft", "energy_above_hull_meV_per_atom": 22, "magnetic_order": "none"}, "notes_on_the_results": {"notes": ["The mean ε₁ first rises through zero at 0.29 eV, but with an ε₂ of 99 that is too damped to count as a plasmon. The lowest zero that is sharp, or has little loss, is the plasmon at 13.67 eV.", "Up to 8 eV, the mean ε₂ of the transitions between bands has a local peak of 8.2 at 4.8 eV. It is already over 1 at 0.3 eV, the lowest energy that is looked at, so no onset is given. A clear window, in which it stays under 1 just above the plasmon, is looked for only where the plasmon lies under 5 eV.", "The absorption of a small sphere of it in water has no strong, clear peak between 0.5 and 5 eV, but rises to 61 μm² per μm³ by 5 eV. The sphere's plasmon needs ε₁ near −3.5 and a small ε₂.", "From 3.61 eV to 4.04 eV, ε₁ is negative for one polarisation and positive for another, and that is the widest of several such stretches. But to count as hyperbolic it has to be larger in size than ε₂ in both, and no such range is 0.05 eV wide. Within that stretch it comes nearest at 3.76 eV, where ε is 0.30 + 7.6i across c and −0.45 + 7.6i along c."]}, "run_times": {"this_property": ["r²SCAN single point with independent-particle optics (16 atoms, 144 k-points, 36-point k-mesh for the optics, 287 bands, k·p interpolation between the k-points): 3.1 min on 4 vCPUs (Intel Xeon)."]}}